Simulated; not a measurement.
{"formula": "Mn3Rh4Ge", "space_group": "I4/mmm", "property": "magnetocrystalline anisotropy and orbital moments", "method": {"name": "r²SCAN with spin–orbit coupling, in the projected form, by second variation, summed by tetrahedra", "program": "dft", "known_error": "On 20 ferromagnetic metals in our tests, given their measured structures and orders, it had the measured easy direction for 16 and the anisotropy constant within a factor of two for 10, but another order can reverse its sign. r²SCAN has no unique form for spins that can tilt. On 60 random magnets with small cells, in the DFT code but with smearing, older PAW data and coarser k-meshes, the spin–orbit part in its multicollinear form, which we trust less, differed from the projected form's by a median of 21%, and had the other sign for 6. In the projected form, second variation came within 10% of self-consistent runs for 56 of the 58 of those that had both."}, "notes": ["The anisotropy field is 2K/M, the magnetic hardness is √(K/μ₀M²), and the bound on the energy product is for a coercivity as large as that field.", "The anisotropy is for 0 K, and includes the dipolar energy. We haven't tested the orbital moments against measurements.", "An element's sites are numbered as they come in the structure.", "The remaining notes are on the crystal's structure and ground state.", "r²SCAN can give a metal moments that are too large, or that the real one lacks, and can choose the wrong order.", "r²SCAN's large moments on Mn made several metals' volumes over 5% too large in our tests."], "structure": {"cell": {"a": 4.273, "c": 12.127}, "sites": [["Mn", "2a", 0, 0, 0], ["Mn", "4e", 0, 0, 0.2494], ["Rh", "8g", 0, 0.5, 0.1221], ["Ge", "2b", 0, 0, 0.5]], "relaxed_in": "r²SCAN", "starting_structure": "a calculated one from the Alexandria database"}, "values": {"anisotropy_constant_MJ_per_m3": 0.3, "anisotropy_energy_meV_per_magnetic_atom": 0.069, "easy_axis": "c", "direction_is_clear_of_the_k_point_error": true, "anisotropy_field_T": 0.54, "magnetic_hardness_parameter": 0.44, "bound_on_the_energy_product_kJ_per_m3": 374, "spin_magnetisation_T": 1.41, "orbital_moments_μB": {"spins along c": {"Mn1": 0.025, "Mn2": 0.02, "Rh": 0.002, "Ge": 0.002}, "spins along a": {"Mn1": 0.021, "Mn2": 0.02, "Rh": 0.004, "Ge": 0.002}}}, "ground_state": {"method": "r²SCAN", "program": "dft", "energy_above_hull_meV_per_atom": 3, "magnetic_order": "ferromagnetic"}, "notes_on_the_results": {"notes": ["Spin–orbit coupling is added to the collinear state by second variation. In r²SCAN the spin moments within atomic spheres are Mn1 3.78, Mn2 3.89, Rh 0.48, Ge −0.04 μB. The magnetic atoms are taken to be those of Mn1 and Mn2.", "The easy axis is c. Spins at right angles to it, along a, cost 0.069 meV per magnetic atom more, so K = 0.301 MJ/m³, to within about 0.042 from the k-points and how they are summed.", "In meV per magnetic atom, the energy along a less that along c is made of +0.067 from spin–orbit coupling in second variation with smearing, +0.011 from removing the smearing and −0.008 from the dipolar fields between the atoms (without a sample's shape). Half the change in each element's spin–orbit energy is Mn +0.001, Rh +0.056, Ge +0.015. That splits what two elements cause together equally between them, and would add up to the first part if second order were exact.", "Orbital moments are means over a site's atoms, projected on orthogonalised (Löwdin) atomic orbitals, in second variation, and positive where parallel to the atom's spin.", "The dipolar part is summed over the spin density of the run without spin–orbit coupling. It leaves out each atom's field on itself, taking an atom to be all the points that lie nearest to it. With touching spheres as the atoms, it would be −0.009 meV per magnetic atom, in place of −0.008.", "In its projected form, r²SCAN sees the spin density only along the direction that is being tested, so a tilt of the spins away from that direction has no exchange field.", "The finest k-mesh has 11,664 points. The directions' energies are summed on it by tetrahedra, which have no smearing but converge more slowly with the k-mesh. The density, the spin and orbital moments and the elements' shares have a Gaussian smearing of 0.1 eV. The PAW data and the cutoff, of 528 eV, are the defaults of the DFT code."]}, "run_times": {"this_property": ["r²SCAN single point (8 atoms, 432 k-points, spin-polarised): 31 s on 4 vCPUs (Intel Xeon).", "NumPy and SciPy, dipolar sum over the spin density: 6 s on 4 vCPUs (Intel Xeon).", "r²SCAN single point with force-theorem magnetic anisotropy, continued from the converged state, 2 runs (8 atoms, 432 k-points, spin-polarised): 4.8 min (3,456-point k-mesh for the non-self-consistent bands) and 12 min (11,664-point k-mesh for the non-self-consistent bands) on 4 vCPUs (Intel Xeon).", "Together these used 71 vCPU-minutes."]}}